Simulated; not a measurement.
{"formula": "TlLaSeS", "space_group": "R3m", "property": "relaxed structure and formation energy", "method": {"name": "r²SCAN+rVV10", "program": "our DFT code"}, "notes": ["A learned potential took the relaxation's first steps, and DFT finished it. No distortion of lower symmetry was looked for, except any that an order of spins or orbitals brings, so the crystal may be unstable against one.", "The values with spin–orbit coupling rest on a further run, with no atom moved. All the others leave it out. In our tests on six compounds, our DFT code and VASP differed by 0.01 eV per atom on average in the coupling's effect on the formation energy.", "The hull is built from a list of measured and predicted phases of these elements, in the same method. Most of those were relaxed by a learned potential and then loosely by DFT, which in a few left the potential's cell as it was.", "Without spin–orbit coupling, which lowers free atoms of Tl, Pb, Bi and Po, the cohesive energy is too high.", "Our list of phases has no other structure of this formula, so none was compared.", "The gap in r²SCAN+rVV10 is typically 20 to 30% too narrow, by our tests.", "With spin–orbit coupling a gap in r²SCAN+rVV10 is usually too narrow, so it needn't be nearer the real one than the gap without."], "structure": {"cell": {"a": 4.322, "c": 22.451}, "sites": [["Tl", "3a", 0, 0, 0], ["La", "3a", 0, 0, 0.4967], ["Se", "3a", 0, 0, 0.2398], ["S", "3a", 0, 0, 0.7657]], "relaxed_in": "r²SCAN+rVV10", "before_relaxation": {"source": "a calculated one from the Open Quantum Materials Database", "space_group": "R3m", "cell": {"a": 4.357, "c": 22.71}, "sites": [["Tl", "3a", 0, 0, 0], ["La", "3a", 0, 0, 0.4966], ["Se", "3a", 0, 0, 0.2388], ["S", "3a", 0, 0, 0.7674]]}}, "values": {"formation_energy_eV_per_atom": -1.69, "energy_above_hull_meV_per_atom": 23, "cohesive_energy_eV_per_atom": 4.78, "band_gap_eV": 2.06, "gap_is_direct": false, "least_direct_gap_eV": 2.71, "density_g_per_cm3": 6.23, "volume_Å3_per_atom": 30.26, "magnetic_order": "none", "formation_energy_with_spin_orbit_eV_per_atom": -1.653, "band_gap_with_spin_orbit_eV": 1.94, "least_direct_gap_with_spin_orbit_eV": 2.52, "dimensions_of_bonding": 3, "is_polar": true, "nearest_neighbours_Å": {"La–S": 2.88, "La–Se": 3.03, "Tl–Se": 3.26}, "neighbours": {"Tl": "3 Se at 3.26 Å and 3 S at 3.34 Å [TlSe₃S₃ octahedron, angles 81 to 98°]", "La": "3 S at 2.88 Å and 3 Se at 3.03 Å [LaS₃Se₃ octahedron, angles 86 to 97°]", "Se": "3 La at 3.03 Å and 3 Tl at 3.26 Å", "S": "3 La at 2.88 Å and 3 Tl at 3.34 Å"}, "lowest_mixture_of_other_formulas": [{"formula": "La2SeS2", "space_group": "Pnma", "share_of_atoms": 0.625, "formation_energy_eV_per_atom": -2.487, "structure_is_from": "our own calculations"}, {"formula": "Tl2Se", "space_group": "P3", "share_of_atoms": 0.375, "formation_energy_eV_per_atom": -0.424, "structure_is_by_analogy": true}], "energy_above_that_mixture_meV_per_atom": 23}, "notes_on_the_results": {"notes": ["Through its 3 Se and 3 S, Tl shares edges with 6 Tl and 6 La, and corners with 6 La. Through its 3 Se and 3 S, La shares edges with 6 Tl and 6 La, and corners with 6 Tl.", "The formation energy is relative to hcp Tl, double hcp La, trigonal Se and orthorhombic S₈.", "No moments survive from a start with parallel spins.", "The band gap is indirect, from the zone-boundary point k = (0, 0, 1.5) to the zone-boundary point k = (0, 0.5, 1). The least direct gap lies at the zone-boundary point k = (0, 0, 1.5). Here k is in the reciprocal axes of the conventional cell."], "on_the_method": {"known_error": "On compounds with a large volume per atom in our tests, it missed measured formation enthalpies by 0.06 eV per atom and volumes by 1.7% on average. Its competing phases and elements may have used any of our builds. Put on one zero, their energies agreed within 0.13 meV per atom in nine of ten, but about one magnetic run in fifty ended in another state."}}, "run_times": {"relaxation_and_ground_state": ["The learned potential PET-MAD, first guess at the structure, which DFT may not use (4 atoms): 14 s on 4 vCPUs (AMD EPYC).", "Our DFT code, r²SCAN+rVV10 single point, 2 runs (4 atoms): 9 s (49 k-points) and 11 s (81 k-points, spin-polarised) on 4 vCPUs.", "Our DFT code, r²SCAN+rVV10 relaxation, 2 runs (4 atoms): 11 s (81 k-points, 6 steps) and 13 s (392 k-points, 2 steps) on 4 vCPUs (Intel Xeon).", "Our DFT code, r²SCAN+rVV10 single point with band energies, 2 runs (4 atoms, 81 k-points): 8 s (bands at 43 k-points) and 10 s (bands at 68 k-points) on 4 vCPUs.", "Our DFT code, r²SCAN+rVV10+SOC single point with band energies (4 atoms, 49 k-points, bands at 9 k-points): 15 s on 4 vCPUs (Intel Xeon).", "Our DFT code, r²SCAN+rVV10+SOC single point with band energies (4 atoms, 49 k-points, with a search for the band edges over many further k-points): 29 s on 4 vCPUs (Intel Xeon).", "Together these used 8.0 vCPU-minutes."]}}